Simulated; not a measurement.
{"formula": "Zr4AlC2Bi", "space_group": "P-6m2", "property": "relaxed structure and formation energy", "method": {"name": "r²SCAN", "program": "dft", "known_error": "On alloys and other crystals with few anions or none in our tests, it missed measured formation enthalpies by 0.05 eV per atom and volumes by 1.5% on average. Its competing phases and elements may have used any of our builds. Put on one zero, their energies agreed within 0.13 meV per atom in nine of ten, but about one magnetic run in fifty ended in another state."}, "notes": ["A learned potential took the relaxation's first steps, and DFT finished it. No distortion of lower symmetry was looked for, except any that an order of spins or orbitals brings, so the crystal may be unstable against one.", "The values with spin–orbit coupling rest on a further run, with no atom moved. All the others leave it out.", "The hull is built from a list of measured and predicted phases of these elements, in the same method. Most of those were relaxed by a learned potential and then loosely by DFT, which in a few left the potential's cell as it was.", "In our tests the cohesive energies of 22 transition metals missed by 0.4 eV per atom on average, and a compound carries its elements' errors in proportion.", "Without spin–orbit coupling, which lowers free atoms of Tl, Pb, Bi and Po, the cohesive energy is too high.", "The states at the Fermi level are averaged over about 0.1 eV.", "A label such as Zr1 counts that element's sites, in the structure's order.", "Our list of phases has no other structure of this formula, so none was compared."], "structure": {"cell": {"a": 3.386, "c": 14.557}, "sites": [["Zr", "2g", 0, 0, 0.331], ["Zr", "2h", "1/3", "2/3", 0.161], ["Al", "1a", 0, 0, 0], ["C", "2i", "2/3", "1/3", 0.2472], ["Bi", "1d", "1/3", "2/3", 0.5]], "relaxed_in": "r²SCAN", "before_relaxation": {"source": "a calculated one from the Open Quantum Materials Database", "space_group": "P-6m2", "cell": {"a": 3.393, "c": 14.606}, "sites": [["Zr", "2g", 0, 0, 0.3306], ["Zr", "2h", "1/3", "2/3", 0.1606], ["Al", "1a", 0, 0, 0], ["C", "2i", "2/3", "1/3", 0.2465], ["Bi", "1d", "1/3", "2/3", 0.5]]}}, "values": {"formation_energy_eV_per_atom": -0.741, "energy_above_hull_meV_per_atom": 45, "cohesive_energy_eV_per_atom": 6.22, "band_gap_eV": 0.0, "states_at_fermi_level_per_eV_per_atom": 0.27, "unenhanced_sommerfeld_coefficient_mJ_per_K2_per_mol_of_atoms": 0.64, "density_g_per_cm3": 7.18, "volume_Å3_per_atom": 18.07, "magnetic_order": "none", "formation_energy_with_spin_orbit_eV_per_atom": -0.732, "band_gap_with_spin_orbit_eV": 0.0, "states_at_fermi_level_with_spin_orbit_per_eV_per_atom": 0.28, "dimensions_of_bonding": 3, "is_polar": false, "nearest_neighbours_Å": {"Zr–C": 2.3, "Zr–Al": 3.05, "Zr–Bi": 3.14}, "neighbours": {"Zr1": "3 C at 2.30 Å, 3 Bi at 3.14 Å and 9 Zr (3 at 3.15 and 6 at 3.39 Å)", "Zr2": "3 C at 2.32 Å, 3 Al at 3.05 Å and 9 Zr (3 at 3.15 and 6 at 3.39 Å)", "Al": "6 Zr at 3.05 Å", "C": "6 Zr (3 at 2.30 and 3 at 2.32 Å) [CZr₆ octahedron, angles 86 to 95°]", "Bi": "6 Zr at 3.14 Å and 6 Bi at 3.39 Å [anticuboctahedron]"}, "shortest_distances_of_other_pairs_Å": {"Al–Al": 3.39}, "lowest_mixture_of_other_formulas": [{"formula": "Zr3C2Bi", "space_group": "P6_3/mmc", "share_of_atoms": 0.438, "formation_energy_eV_per_atom": -0.856, "structure_is_from": "OQMD"}, {"formula": "Zr3CBi", "space_group": "Cmcm", "share_of_atoms": 0.26, "formation_energy_eV_per_atom": -0.712, "structure_is_from": "OQMD"}, {"formula": "ZrAl2", "space_group": "P6_3/mmc", "share_of_atoms": 0.188, "formation_energy_eV_per_atom": -0.607, "structure_is_from": "the Materials Project"}, {"formula": "Zr6C5", "space_group": "C2/m", "share_of_atoms": 0.115, "formation_energy_eV_per_atom": -0.975, "structure_is_from": "Alexandria"}], "energy_above_that_mixture_meV_per_atom": 45}, "notes_on_the_results": {"notes": ["Through its 3 C, each Zr shares edges with 3 Zr, and corners with 9 Zr (Zr–C–Zr 94 to 179°). That count leaves out Al and Bi.", "The formation energy is relative to ω-Zr (lower in r²SCAN than its usual form), fcc Al, graphite and rhombohedral Bi.", "No lower state came from starting with parallel spins.", "Its electrons could fill whole bands, but these overlap the next by at least 1.58 eV."]}, "run_times": {"relaxation_and_ground_state": ["The learned potential PET-MAD, first guess at the structure, which DFT may not use (8 atoms): 13 s on 4 vCPUs (AMD EPYC).", "r²SCAN single point, 5 runs (8 atoms): from 9 s (363 k-points, light settings) to 18 s (363 k-points, spin-polarised, light settings) on 4 vCPUs (AMD EPYC), summing to 70 s.", "r²SCAN relaxation (8 atoms, 363 k-points, 5 steps): 18 s on 4 vCPUs (AMD EPYC).", "r²SCAN relaxation (8 atoms, 900 k-points, 4 steps): 13 s on 16 vCPUs (AMD EPYC).", "r²SCAN single point with band energies (8 atoms, 432 k-points, bands at 144 k-points): 21 s on 4 vCPUs (AMD EPYC).", "r²SCAN single point with density of states (8 atoms, 162 k-points, 1,296-point k-mesh for the density of states): 17 s on 4 vCPUs (AMD EPYC).", "r²SCAN+SOC single point with density of states (8 atoms, 162 k-points, 1,296-point k-mesh for the density of states): 18 s on 16 vCPUs (AMD EPYC).", "Together these used 18 vCPU-minutes."]}}